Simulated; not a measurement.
{"material": "amorphous SiO₂/largely crystalline HfO₂ with an oxide layer of 75% Nb and 25% Ca", "family": "dipole layers between amorphous silica and largely crystalline hafnia", "design": {"dopant": "Ca", "codopant": "Nb", "share": 75}, "added_cations_1e14_per_cm2": {"Ca": 1.81, "Nb": 5.44}, "method": "Learned potentials made this structure. NEP89 quenched the two films, and PET-MAD relaxed them, and then, with every mass set to 25 u, melted the middle of the stack at 5000 K, held it at 3200 K for 4.5 ps, cooled it to 1400 K in 9 ps and then to 100 K, and relaxed it. r²SCAN at 500 eV (PAW, Γ point, dipole correction) then relaxed it for up to 12 steps, towards 0.12 eV/Å. Atoms tagged 0 stayed where the potentials put them, and those tagged 2 moved as one body. The undoped stacks' and crystalline oxides' values were calculated beforehand in the DFT code, with the same PAW files. A threshold shift is the vacuum step of a blank, which is the same stack with a layer of HfO₂, less this stack's.", "check_against_measurements": "This method missed its check: for six elements, differences between mean shifts were 0.32 V off, where 0.25 was allowed and predicting no change gives 0.44. That supports a large change's direction, and not its size. The other quantities are unchecked. No measured shift was compared for Ca. No measured shift was compared for Nb.", "limits": "There is no silicon channel, gate metal or fixed charge, and the layer was put at the interface by hand. The potentials have no explicit long-range electrostatics. PET-MAD's energies favour large dipoles more than r²SCAN's do, so it probably exaggerates differences between layers. The slab's free faces can set its gap. The melt's height is fixed by an assumed volume for each oxide, which the added thickness mostly repeats.", "note": "This is one small glass. Its step scatters from glass to glass by 0.6 to 1.2 V, depending on the layer, so only the mean of many is a prediction. A state's shares are as the DFT code divides it among the atoms, and another division would give other shares.", "zero_of_the_shifts": "The blank only adds HfO₂ to HfO₂, which should shift nothing, yet its vacuum step lies 0.26 ± 0.05 V from that of the stack with no layer, for an unknown cause. So the zero of these shifts is unsure by about that much, and those from the blank were mostly more negative than the measured ones.", "threshold_shift_of_all_cells_V": {"mean": -0.289, "standard_error": 0.073, "cells": 126, "mean_from_the_stack_with_no_layer": -0.029}, "r2SCAN": {"vacuum_step_hafnia_less_silica_eV": -1.126, "slab_gap_eV": 3.615, "highest_filled_state_shares": {"Si": 0.0, "O": 0.95, "Hf": 0.05, "Nb": 0.0, "Ca": 0.0}, "lowest_empty_state_shares": {"Si": 0.0, "O": 0.33, "Hf": 0.08, "Nb": 0.59, "Ca": 0.0}, "threshold_shift_V": -0.266, "largest_force_left_eV_per_angstrom": 0.074, "dopants": {"Ca": {"effective_coordination_number": 4.04, "oxygen_bond_angstrom": 2.263, "share_of_its_oxygens_on_Si": 0.12, "share_of_its_oxygens_on_Hf": 0.5}, "Nb": {"effective_coordination_number": 4.71, "oxygen_bond_angstrom": 1.924, "share_of_its_oxygens_on_Si": 0.19, "share_of_its_oxygens_on_Hf": 0.59}}, "Si_O_Si_bridges": 45, "oxygens_on_one_Si": 6, "O_O_bonds": 0}, "structure_from_the_learned_potentials": {"cell_angstrom": [10.5, 10.5, 29.0], "elements": "Si O O O O O O O O O Si Si O Si O O O O O Si O O Si Si Si O O Si O O O O O Si Si Si Si O O O Si O Si O O Si O Si O O O O O O O Si Si O O Si O Si Si O O Si O O O O O Si Hf Hf O Hf Hf O O O Hf O Hf O O O O O O O O O O O Hf Hf O O O O O O O O O O O Hf O O O Hf O Hf Hf O Hf O O Hf O Hf Hf O O Hf O O Hf O O Hf Hf O Hf O O O Hf O Hf O O Hf O Nb Ca O O Nb Nb O O O O O O O O O Nb O O O O Nb O Ca Nb", "tags": "0100100000001111101000011001101000111101010101101010101100100110000111101112121222122222222111221122211212211212121112121222111221112121111212211111111111111111111111111", "positions_angstrom": [[1.001, 0.464, 6.056], [0.692, 9.207, 9.802], [0.733, 9.462, 5.429], [10.414, 1.648, 5.714], [2.403, 8.621, 11.563], [9.079, 9.995, 8.393], [3.467, 5.588, 7.268], [7.79, 6.24, 5.067], [2.524, 7.428, 5.442], [0.857, 7.606, 7.38], [3.625, 1.691, 6.519], [9.263, 5.832, 5.65], [9.472, 2.206, 12.009], [3.881, 9.274, 11.475], [4.698, 7.106, 18.016], [6.601, 3.603, 11.645], [6.594, 6.107, 11.556], [1.061, 4.887, 7.617], [3.836, 3.46, 11.776], [0.24, 6.236, 8.01], [2.949, 3.075, 7.006], [9.174, 3.035, 7.747], [0.988, 7.881, 5.778], [7.525, 4.866, 11.168], [2.975, 4.597, 10.996], [4.939, 6.402, 5.119], [7.831, 2.153, 5.689], [9.641, 2.263, 10.418], [0.084, 6.242, 9.633], [4.55, 7.909, 7.2], [5.145, 1.787, 10.253], [6.599, 3.22, 7.747], [0.977, 0.293, 7.661], [2.572, 4.368, 7.88], [5.417, 0.219, 13.449], [0.063, 10.349, 8.885], [0.005, 5.066, 10.752], [7.702, 9.082, 10.299], [10.41, 6.859, 5.058], [4.957, 8.107, 11.801], [3.802, 6.824, 6.234], [8.124, 2.236, 9.852], [9.294, 2.764, 6.123], [7.761, 4.766, 9.554], [5.089, 1.95, 5.851], [5.246, 6.776, 10.976], [2.814, 4.129, 9.451], [7.906, 3.385, 8.724], [10.369, 3.647, 10.033], [3.947, 0.714, 7.753], [0.77, 0.112, 12.177], [9.305, 6.053, 7.274], [0.06, 1.138, 9.826], [6.349, 5.993, 7.229], [1.447, 4.996, 11.564], [5.261, 2.633, 11.675], [7.565, 9.588, 8.723], [6.233, 4.165, 5.293], [10.17, 8.257, 11.993], [6.339, 5.727, 5.623], [6.504, 0.295, 8.497], [4.958, 0.582, 9.105], [0.882, 9.185, 11.424], [2.498, 0.951, 5.608], [7.126, 8.416, 7.704], [6.422, 2.822, 6.16], [9.533, 4.225, 5.398], [9.116, 5.191, 11.71], [5.546, 7.11, 9.45], [3.901, 5.9, 11.074], [4.268, 9.895, 10.001], [5.906, 7.376, 7.935], [1.8, 2.883, 19.838], [8.712, 3.161, 19.817], [0.088, 7.105, 20.049], [8.823, 7.24, 23.514], [5.353, 8.193, 19.753], [1.819, 8.494, 21.929], [10.355, 1.074, 16.62], [1.823, 0.519, 22.124], [3.572, 9.906, 22.413], [5.322, 8.494, 21.931], [5.382, 3.181, 19.8], [0.075, 6.09, 23.937], [3.572, 3.283, 23.884], [8.822, 5.767, 22.128], [0.072, 8.53, 23.886], [5.32, 3.244, 21.928], [7.068, 3.282, 23.884], [7.072, 8.532, 23.889], [3.573, 0.843, 23.938], [7.024, 9.627, 20.35], [3.538, 7.079, 20.189], [6.677, 10.195, 12.578], [3.572, 4.655, 22.413], [0.072, 9.905, 22.416], [9.12, 10.132, 13.586], [1.645, 10.296, 15.326], [0.073, 3.282, 23.882], [7.071, 0.843, 23.942], [1.823, 3.245, 21.928], [7.015, 7.153, 19.769], [3.701, 4.51, 20.335], [3.573, 6.092, 23.94], [9.005, 2.204, 14.612], [8.821, 8.494, 21.931], [5.324, 0.519, 22.124], [10.43, 0.359, 18.536], [7.061, 1.866, 20.195], [5.321, 5.769, 22.124], [0.18, 9.671, 20.288], [7.072, 9.905, 22.418], [1.844, 1.343, 18.329], [1.824, 7.239, 23.511], [3.747, 0.586, 18.408], [3.531, 9.64, 17.098], [5.088, 8.554, 16.29], [8.821, 0.518, 22.128], [6.679, 7.117, 16.208], [5.323, 1.99, 23.511], [1.12, 9.225, 17.983], [8.822, 1.99, 23.513], [5.322, 7.24, 23.514], [7.07, 6.093, 23.938], [5.506, 1.673, 18.17], [9.223, 2.899, 16.446], [8.729, 9.673, 18.432], [0.073, 0.842, 23.938], [1.823, 1.992, 23.511], [7.298, 4.006, 16.507], [10.456, 1.916, 19.889], [1.772, 8.321, 19.765], [7.071, 4.656, 22.413], [0.042, 4.414, 20.296], [0.073, 4.656, 22.412], [4.815, 4.37, 18.126], [7.072, 4.365, 20.233], [3.467, 7.779, 15.472], [8.73, 8.125, 19.774], [1.825, 5.77, 22.121], [7.107, 0.429, 18.801], [3.568, 8.533, 23.883], [8.821, 3.244, 21.929], [0.216, 5.639, 18.664], [5.748, 9.519, 18.15], [8.175, 9.066, 12.245], [5.317, 3.038, 16.322], [8.519, 1.801, 18.115], [3.394, 1.974, 16.364], [10.15, 1.189, 13.42], [7.914, 5.842, 16.768], [9.074, 6.836, 18.043], [7.861, 7.655, 13.22], [5.416, 1.862, 13.137], [0.665, 3.414, 16.282], [3.523, 9.692, 19.993], [1.27, 2.032, 14.078], [3.647, 1.998, 19.993], [4.031, 10.315, 12.689], [0.602, 7.656, 15.385], [3.545, 5.722, 18.756], [5.489, 10.123, 14.961], [1.941, 4.395, 18.504], [9.242, 4.302, 18.104], [1.934, 6.827, 18.173], [1.604, 1.791, 15.908], [9.098, 5.567, 15.472], [9.906, 6.767, 13.752], [1.876, 8.669, 16.142]]}, "structure_after_r2SCAN": {"cell_angstrom": [10.5, 10.5, 29.0], "elements": "Si O O O O O O O O O Si Si O Si O O O O O Si O O Si Si Si O O Si O O O O O Si Si Si Si O O O Si O Si O O Si O Si O O O O O O O Si Si O O Si O Si Si O O Si O O O O O Si Hf Hf O Hf Hf O O O Hf O Hf O O O O O O O O O O O Hf Hf O O O O O O O O O O O Hf O O O Hf O Hf Hf O Hf O O Hf O Hf Hf O O Hf O O Hf O O Hf Hf O Hf O O O Hf O Hf O O Hf O Nb Ca O O Nb Nb O O O O O O O O O Nb O O O O Nb O Ca Nb", "tags": "0100100000001111101000011001101000111101010101101010101100100110000111101112121222122222222111221122211212211212121112121222111221112121111212211111111111111111111111111", "positions_angstrom": [[1.001, 0.464, 6.056], [0.734, 9.252, 9.809], [0.733, 9.462, 5.429], [10.414, 1.648, 5.714], [2.435, 8.692, 11.592], [9.079, 9.995, 8.393], [3.467, 5.588, 7.268], [7.79, 6.24, 5.067], [2.524, 7.428, 5.442], [0.857, 7.606, 7.38], [3.625, 1.691, 6.519], [9.263, 5.832, 5.65], [9.504, 2.224, 11.985], [3.921, 9.32, 11.486], [4.941, 7.447, 17.91], [6.597, 3.664, 11.585], [6.625, 6.157, 11.549], [1.061, 4.887, 7.617], [3.837, 3.498, 11.766], [0.24, 6.236, 8.01], [2.949, 3.075, 7.006], [9.174, 3.035, 7.747], [0.988, 7.881, 5.778], [7.545, 4.916, 11.135], [2.986, 4.64, 10.987], [4.939, 6.402, 5.119], [7.831, 2.153, 5.689], [9.654, 2.285, 10.403], [0.092, 6.263, 9.63], [4.55, 7.909, 7.2], [5.141, 1.837, 10.207], [6.599, 3.22, 7.747], [0.977, 0.293, 7.661], [2.572, 4.368, 7.88], [5.487, 0.337, 13.392], [0.06, 10.356, 8.88], [0.018, 5.081, 10.74], [7.716, 9.097, 10.298], [10.41, 6.859, 5.058], [4.983, 8.142, 11.812], [3.802, 6.824, 6.234], [8.128, 2.251, 9.858], [9.294, 2.764, 6.123], [7.78, 4.787, 9.524], [5.089, 1.95, 5.851], [5.266, 6.813, 10.982], [2.832, 4.157, 9.449], [7.906, 3.385, 8.724], [10.39, 3.666, 10.015], [3.947, 0.714, 7.753], [0.818, 0.212, 12.172], [9.305, 6.053, 7.274], [0.048, 1.156, 9.806], [6.349, 5.993, 7.229], [1.46, 5.028, 11.553], [5.268, 2.695, 11.614], [7.565, 9.588, 8.723], [6.233, 4.165, 5.293], [10.211, 8.368, 11.996], [6.339, 5.727, 5.623], [6.504, 0.295, 8.497], [4.964, 0.599, 9.094], [0.931, 9.285, 11.428], [2.498, 0.951, 5.608], [7.126, 8.416, 7.704], [6.422, 2.822, 6.16], [9.533, 4.225, 5.398], [9.13, 5.218, 11.682], [5.55, 7.128, 9.452], [3.918, 5.938, 11.083], [4.294, 9.919, 10.005], [5.906, 7.376, 7.935], [1.958, 3.275, 19.65], [8.883, 3.575, 19.633], [0.268, 7.549, 19.851], [8.982, 7.7, 23.318], [5.501, 8.634, 19.608], [1.979, 8.954, 21.734], [10.491, 1.36, 16.378], [1.982, 0.98, 21.928], [3.731, 10.367, 22.217], [5.481, 8.955, 21.736], [5.558, 3.589, 19.591], [0.234, 6.55, 23.742], [3.731, 3.744, 23.689], [8.982, 6.228, 21.932], [0.232, 8.99, 23.69], [5.48, 3.704, 21.732], [7.227, 3.742, 23.688], [7.231, 8.993, 23.693], [3.733, 1.304, 23.742], [7.158, 10.083, 20.159], [3.679, 7.496, 20.012], [6.733, 10.29, 12.526], [3.732, 5.115, 22.217], [0.232, 10.365, 22.22], [9.156, 10.253, 13.604], [1.8, 10.492, 15.241], [0.232, 3.742, 23.687], [7.23, 1.303, 23.747], [1.982, 3.705, 21.732], [7.162, 7.599, 19.669], [3.877, 4.928, 20.145], [3.732, 6.553, 23.745], [9.084, 2.505, 14.48], [8.981, 8.955, 21.736], [5.483, 0.979, 21.928], [10.555, 0.761, 18.371], [7.225, 2.293, 19.983], [5.48, 6.229, 21.929], [0.342, 10.124, 20.11], [7.231, 10.365, 22.222], [1.969, 1.701, 18.135], [1.983, 7.7, 23.316], [3.917, 0.981, 18.145], [3.618, 9.776, 17.131], [5.217, 8.782, 16.224], [8.98, 0.978, 21.933], [6.828, 7.318, 16.063], [5.482, 2.45, 23.316], [1.168, 9.583, 17.821], [8.981, 2.451, 23.317], [5.481, 7.7, 23.318], [7.23, 6.554, 23.742], [5.686, 2.084, 17.958], [9.421, 3.265, 16.252], [8.868, 10.053, 18.258], [0.232, 1.303, 23.743], [1.983, 2.452, 23.316], [7.394, 4.259, 16.497], [10.623, 2.342, 19.728], [1.953, 8.781, 19.58], [7.23, 5.116, 22.217], [0.191, 4.863, 20.107], [0.232, 5.116, 22.217], [4.918, 4.75, 17.912], [7.234, 4.793, 20.002], [3.618, 8.004, 15.383], [8.886, 8.532, 19.604], [1.984, 6.23, 21.926], [7.268, 0.842, 18.594], [3.728, 8.994, 23.688], [8.981, 3.704, 21.734], [0.378, 6.075, 18.489], [5.896, 9.93, 17.961], [8.237, 9.148, 12.235], [5.39, 3.42, 16.109], [8.756, 2.164, 17.948], [3.604, 2.077, 16.241], [10.204, 1.292, 13.44], [8.045, 6.071, 16.678], [9.163, 7.17, 17.91], [7.932, 7.737, 13.204], [5.453, 1.961, 13.078], [0.901, 3.669, 16.089], [3.679, 10.126, 19.855], [1.377, 2.194, 13.939], [3.811, 2.406, 19.724], [4.098, 10.381, 12.675], [0.744, 7.789, 15.36], [3.701, 6.117, 18.593], [5.593, 10.336, 14.92], [2.09, 4.804, 18.33], [9.452, 4.669, 17.921], [2.122, 7.254, 17.96], [1.767, 2.0, 15.758], [9.248, 5.636, 15.396], [10.045, 6.888, 13.737], [2.008, 8.861, 16.082]]}, "run_times": ["melt and quench of 2 cells with the learned potential PET-MAD, 64 runs (169 atoms): 3,051 to 6,367 s each on 4 vCPUs (AMD EPYC).", "r²SCAN relaxation, 128 runs (169 atoms): 98 to 828 s each on 16 vCPUs (AMD EPYC, Intel Xeon).", "HSE06 single point, 3 runs (169 atoms): 492 to 898 s each on 16 vCPUs (AMD EPYC, Intel Xeon)."]}